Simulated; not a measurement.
{"formula": "C13H14ClN", "space_group": "P2_1", "property": "electric field gradients and quadrupole couplings", "method": {"name": "r²SCAN+rVV10", "program": "dft", "known_error": "In our tests on 74 crystals, 83 quadrupole couplings of various elements lay typically 10% from the measured ones, and within 25% four times in five, though small ones can be far off."}, "notes": ["The gradients are for atoms at rest. Vzz is the tensor's principal value of largest size. A coupling is the size of eQVzz/h, for the isotope's tabulated quadrupole moment Q (Stone, IAEA, INDC(NDS)-0833, 2021). A site's number counts its element's sites in the structure's order.", "Our tests had no ²H, and no ¹⁴N in a molecule. Where water or a CH₃, NH₃ or NH₄ group turns, a measured coupling is an average, and can be far smaller.", "The remaining notes are on the crystal's structure and ground state.", "In a crystal of molecules, the gap in r²SCAN+rVV10 was typically 35 to 45% narrower than by G₀W₀ in our tests."], "caution": "Some of these results are doubtful; see the notes after them.", "values": {"sites": {"C1": {"Vzz_1e21_V_per_m2": 3.35, "asymmetry": 0.31}, "C2": {"Vzz_1e21_V_per_m2": 3.2, "asymmetry": 0.09}, "C3": {"Vzz_1e21_V_per_m2": 2.42, "asymmetry": 0.94}, "C4": {"Vzz_1e21_V_per_m2": 2.58, "asymmetry": 0.33}, "C5": {"Vzz_1e21_V_per_m2": 2.98, "asymmetry": 0.24}, "C6": {"Vzz_1e21_V_per_m2": 3.14, "asymmetry": 0.23}, "C7": {"Vzz_1e21_V_per_m2": 2.53, "asymmetry": 0.17}, "C8": {"Vzz_1e21_V_per_m2": 3.53, "asymmetry": 0.18}, "C9": {"Vzz_1e21_V_per_m2": 2.88, "asymmetry": 0.17}, "C10": {"Vzz_1e21_V_per_m2": 1.98, "asymmetry": 0.87}, "C11": {"Vzz_1e21_V_per_m2": 3.05, "asymmetry": 0.26}, "C12": {"Vzz_1e21_V_per_m2": 2.65, "asymmetry": 0.17}, "C13": {"Vzz_1e21_V_per_m2": 2.87, "asymmetry": 0.23}, "H1": {"Vzz_1e21_V_per_m2": 2.91, "asymmetry": 0.05, "isotope": "2H", "quadrupole_coupling_size_MHz": 0.201, "highest_NQR_line_MHz": 0.153}, "H2": {"Vzz_1e21_V_per_m2": 2.87, "asymmetry": 0.06, "isotope": "2H", "quadrupole_coupling_size_MHz": 0.198, "highest_NQR_line_MHz": 0.151}, "H3": {"Vzz_1e21_V_per_m2": 2.81, "asymmetry": 0.04, "isotope": "2H", "quadrupole_coupling_size_MHz": 0.194, "highest_NQR_line_MHz": 0.147}, "H4": {"Vzz_1e21_V_per_m2": 2.82, "asymmetry": 0.07, "isotope": "2H", "quadrupole_coupling_size_MHz": 0.195, "highest_NQR_line_MHz": 0.149}, "H5": {"Vzz_1e21_V_per_m2": 2.91, "asymmetry": 0.08, "isotope": "2H", "quadrupole_coupling_size_MHz": 0.201, "highest_NQR_line_MHz": 0.155}, "H6": {"Vzz_1e21_V_per_m2": 2.9, "asymmetry": 0.06, "isotope": "2H", "quadrupole_coupling_size_MHz": 0.201, "highest_NQR_line_MHz": 0.153}, "H7": {"Vzz_1e21_V_per_m2": 2.61, "asymmetry": 0.06, "isotope": "2H", "quadrupole_coupling_size_MHz": 0.18, "highest_NQR_line_MHz": 0.138}, "H8": {"Vzz_1e21_V_per_m2": 2.75, "asymmetry": 0.07, "isotope": "2H", "quadrupole_coupling_size_MHz": 0.19, "highest_NQR_line_MHz": 0.146}, "H9": {"Vzz_1e21_V_per_m2": 2.49, "asymmetry": 0.05, "isotope": "2H", "quadrupole_coupling_size_MHz": 0.172, "highest_NQR_line_MHz": 0.131}, "H10": {"Vzz_1e21_V_per_m2": 2.45, "asymmetry": 0.04, "isotope": "2H", "quadrupole_coupling_size_MHz": 0.169, "highest_NQR_line_MHz": 0.129}, "H11": {"Vzz_1e21_V_per_m2": 2.82, "asymmetry": 0.06, "isotope": "2H", "quadrupole_coupling_size_MHz": 0.195, "highest_NQR_line_MHz": 0.149}, "H12": {"Vzz_1e21_V_per_m2": 2.85, "asymmetry": 0.1, "isotope": "2H", "quadrupole_coupling_size_MHz": 0.197, "highest_NQR_line_MHz": 0.152}, "H13": {"Vzz_1e21_V_per_m2": 2.56, "asymmetry": 0.02, "isotope": "2H", "quadrupole_coupling_size_MHz": 0.177, "highest_NQR_line_MHz": 0.134}, "H14": {"Vzz_1e21_V_per_m2": 2.89, "asymmetry": 0.06, "isotope": "2H", "quadrupole_coupling_size_MHz": 0.2, "highest_NQR_line_MHz": 0.153}, "N": {"Vzz_1e21_V_per_m2": 2.48, "asymmetry": 0.15, "isotope": "14N", "quadrupole_coupling_size_MHz": 1.23, "highest_NQR_line_MHz": 0.967}, "Cl": {"Vzz_1e21_V_per_m2": 2.14, "asymmetry": 0.88, "Vzz_axis": "at 30° to the line to its nearest atom, an H", "isotope": "35Cl", "quadrupole_coupling_size_MHz": 4.23, "highest_NQR_line_MHz": 2.37}}}, "structure": {"cell": {"a": 10.215, "b": 5.318, "c": 10.526, "beta": 96.25}, "sites": [["C", "2a", 0.0167, 0, 0.3695], ["C", "2a", 0.1128, 0.892, 0.9288], ["C", "2a", 0.118, 0.1536, 0.3625], ["C", "2a", 0.1531, 0.9531, 0.0538], ["C", "2a", 0.1569, 0.0317, 0.8284], ["C", "2a", 0.2392, 0.2335, 0.8544], ["C", "2a", 0.2405, 0.1563, 0.0846], ["C", "2a", 0.2481, 0.0707, 0.3225], ["C", "2a", 0.2834, 0.3003, 0.9819], ["C", "2a", 0.2893, 0.2229, 0.2123], ["C", "2a", 0.3706, 0.5047, 0.0085], ["C", "2a", 0.3735, 0.4249, 0.2337], ["C", "2a", 0.4145, 0.5661, 0.1322], ["H", "2a", 0.0237, 0.8021, 0.3461], ["H", "2a", 0.048, 0.7326, 0.9079], ["H", "2a", 0.0773, 0.5653, 0.6042], ["H", "2a", 0.1113, 0.3526, 0.3851], ["H", "2a", 0.1174, 0.8406, 0.1286], ["H", "2a", 0.127, -0.0228, 0.7302], ["H", "2a", 0.2431, 0.8714, 0.297], ["H", "2a", 0.2728, 0.3444, 0.7778], ["H", "2a", 0.3384, 0.9385, 0.4972], ["H", "2a", 0.3413, 0.2565, 0.4861], ["H", "2a", 0.4009, 0.6136, 0.9294], ["H", "2a", 0.4109, 0.4778, 0.3304], ["H", "2a", 0.4452, 0.0809, 0.411], ["H", "2a", 0.481, 0.7231, 0.1529], ["N", "2a", 0.3495, 0.0891, 0.436], ["Cl", "2a", 0.3446, 0.5918, 0.5877]], "relaxed_in": "r²SCAN+rVV10", "starting_structure": "a measured one from the Crystallography Open Database"}, "ground_state": {"method": "r²SCAN+rVV10", "program": "dft", "energy_above_hull_meV_per_atom": 162, "magnetic_order": "none"}, "notes_on_the_results": {"notes": ["By Löwdin's projections, Cl's p orbital along the axis of Vzz holds 1.85 electrons, and the two across it 1.91 each on average. These counts move charge from anions to cations, so they compare only between sites with like neighbours, and to about 0.03 electron. In our tests an imbalance of under 0.2 electron followed the gradient poorly.", "Where the asymmetry is near 1, Vzz's sign and axis say little."]}, "run_times": {"this_property": ["r²SCAN+rVV10 single point with electric field gradients (58 atoms, 72 k-points): 26 s on 16 vCPUs (AMD EPYC).", "r²SCAN+rVV10 single point (58 atoms, 72 k-points): 41 s on 16 vCPUs (AMD EPYC).", "Together these used 18 vCPU-minutes."]}}